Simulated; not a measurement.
{"material": "amorphous Ti₀.₉Zn₀.₁O₁.₃₈N₀.₃₅ on GaN", "family": "amorphous insulators on GaN and silicon carbide", "design": {"channel": "GaN", "host": "Ti", "guest": "Zn", "share": 0.1, "nitrogen": 0.2}, "what": "one periodic stack of amorphous Ti₀.₉Zn₀.₁O₁.₃₈N₀.₃₅ and GaN(0001), with two interfaces", "formula": "Ga120Ti38Zn4H18N136O65", "method": "Quenched from the melt with the learned potential PET-MAD, and partly relaxed in r²SCAN with the channel's inner planes held. The barriers use this stack's line-up, HSE06 edges for the channel, and dielectric-dependent PBE0 edges for the vibrating glass. The channel is two mirrored halves, whose backs are capped with hydrogen and face each other across a gap.", "check_against_measurements": {"summary": "Barriers for holes were compared with 18 photoemission values from three groups, mostly of simple oxides on GaN. A change of insulator within one group's values was 0.63 eV off, against 1.03 eV for predicting no change, but among the metal oxides alone it was hardly better than predicting no change. Barriers for electrons failed the same check (1.6 eV off, no better than no change), and oxynitrides, the interface's own dipole and the other properties are unchecked.", "properties": {"barrier for holes": {"bar": "missed, with an error in a change of 0.63 eV, where 0.5 was allowed and predicting no change gives 1.03", "least_change_taken_as_resolved": "0.65 eV"}}, "failed": {"barrier for electrons": "an error in a change of 1.63 eV, against a bar of 0.50 and 1.60 for predicting no change"}}, "known_limit": "Against 12 measured cases on GaN and SiC, ten of this method's conduction edges were within about 0.8 eV, as often high as low. MgO's was about 3 eV too low, and that of an oxide of Al and Ti 1.5 eV too high. So a change in the barrier for electrons between insulators was no better than predicting none.", "caveats": ["By our own rule, a cell is partly crystallised if its cations' strongest Bragg peak is over half a perfect crystal's. Glassy ones have 0.15 to 0.4 of it, and some lie between.", "The hybrid's gaps of these glasses can miss those of real films by about 2 eV either way. Silica's is 9.9 eV against a measured 8.9 (Afanas'ev and Stesmans, 2000), and MgO's barriers on GaN are 2.3 eV for holes and 0.1 for electrons, against a measured 1.2 and 2.8 (Supardan and colleagues, 2019)."], "against_photoemission": "This very pair wasn't compared. In the check's TiO₂ on GaN, the insulator's conduction edge over the channel's valence edge is 0.53 eV above one group's measured value, and the barrier for holes is 0.34 eV above one group's measured value. Nitrogen moves the valence edge, and this design may miss by another amount.", "quench_ps": 13.8, "partly_crystallised": false, "strongest_bragg_peak_of_the_cations": 0.252, "barriers_ev": {"electrons": 0.182, "holes": 0.082}, "r2scan_gap_at_one_k_point_ev": 1.941, "largest_force_left_ev_angstrom": 0.103, "structure_from_learned_potential": {"lattice_angstrom": [[9.567, 5.524, 0.0], [-9.567, 5.524, 0.0], [0.0, 0.0, 45.24]], "sites_fractional": [["Ga", 0.007, 0.5064, 0.6208], ["Ga", 0.1674, 0.8407, 0.6227], ["Ga", 0.0062, 0.008, 0.6206], ["Ga", 0.1711, 0.3377, 0.6189], ["Ga", 0.3349, 0.6715, 0.6212], ["Ga", 0.3384, 0.1733, 0.6179], ["Ga", 0.5074, 0.5052, 0.6161], ["Ga", 0.6667, 0.8369, 0.6197], ["Ga", 0.502, 0.9984, 0.6194], ["Ga", 0.6737, 0.3356, 0.6192], ["Ga", 0.8382, 0.6691, 0.621], ["Ga", 0.8403, 0.1734, 0.6213], ["N", 0.1701, 0.6758, 0.6071], ["N", 0.3349, 0.0021, 0.6067], ["N", 0.1705, 0.1709, 0.6048], ["N", 0.3375, 0.5062, 0.606], ["N", 0.4994, 0.8329, 0.6049], ["N", 0.5072, 0.3362, 0.6042], ["N", 0.675, 0.6745, 0.6058], ["N", 0.8369, 0.0048, 0.6073], ["N", 0.671, 0.1662, 0.6063], ["N", 0.8395, 0.5042, 0.6058], ["N", 0.0014, 0.8386, 0.6071], ["N", 0.0046, 0.3384, 0.6057], ["Ga", 0.1671, 0.6683, 0.5636], ["Ga", 0.3329, 0.9993, 0.5631], ["Ga", 0.1668, 0.167, 0.5622], ["Ga", 0.3333, 0.5012, 0.5626], ["Ga", 0.4994, 0.8328, 0.5624], ["Ga", 0.501, 0.3331, 0.5618], ["Ga", 0.669, 0.6686, 0.5626], ["Ga", 0.834, 0.001, 0.5634], ["Ga", 0.6675, 0.1664, 0.5629], ["Ga", 0.8344, 0.5008, 0.5629], ["Ga", 0.0004, 0.8339, 0.5635], ["Ga", 0.0001, 0.334, 0.5628], ["N", 0.0, 0.5, 0.5486], ["N", 0.1667, 0.8333, 0.5486], ["N", 0.0, 0.0, 0.5486], ["N", 0.1667, 0.3333, 0.5486], ["N", 0.3333, 0.6667, 0.5486], ["N", 0.3333, 0.1667, 0.5486], ["N", 0.5, 0.5, 0.5486], ["N", 0.6667, 0.8333, 0.5486], ["N", 0.5, 0.0, 0.5486], ["N", 0.6667, 0.3333, 0.5486], ["N", 0.8333, 0.6667, 0.5486], ["N", 0.8333, 0.1667, 0.5486], ["Ga", 0.0, 0.5, 0.5054], ["Ga", 0.1667, 0.8333, 0.5054], ["Ga", 0.0, 0.0, 0.5054], ["Ga", 0.1667, 0.3333, 0.5054], ["Ga", 0.3333, 0.6667, 0.5054], ["Ga", 0.3333, 0.1667, 0.5054], ["Ga", 0.5, 0.5, 0.5054], ["Ga", 0.6667, 0.8333, 0.5054], ["Ga", 0.5, 0.0, 0.5054], ["Ga", 0.6667, 0.3333, 0.5054], ["Ga", 0.8333, 0.6667, 0.5054], ["Ga", 0.8333, 0.1667, 0.5054], ["N", 0.1667, 0.6667, 0.4912], ["N", 0.3333, 1.0, 0.4912], ["N", 0.1667, 0.1667, 0.4912], ["N", 0.3333, 0.5, 0.4912], ["N", 0.5, 0.8333, 0.4912], ["N", 0.5, 0.3333, 0.4912], ["N", 0.6667, 0.6667, 0.4912], ["N", 0.8333, 1.0, 0.4912], ["N", 0.6667, 0.1667, 0.4912], ["N", 0.8333, 0.5, 0.4912], ["N", 0.0, 0.8333, 0.4912], ["N", 1.0, 0.3333, 0.4912], ["Ga", 0.1667, 0.6667, 0.448], ["Ga", 0.3333, 1.0, 0.448], ["Ga", 0.1667, 0.1667, 0.448], ["Ga", 0.3333, 0.5, 0.448], ["Ga", 0.5, 0.8333, 0.448], ["Ga", 0.5, 0.3333, 0.448], ["Ga", 0.6667, 0.6667, 0.448], ["Ga", 0.8333, 1.0, 0.448], ["Ga", 0.6667, 0.1667, 0.448], ["Ga", 0.8333, 0.5, 0.448], ["Ga", 0.0, 0.8333, 0.448], ["Ga", 1.0, 0.3333, 0.448], ["N", 0.0, 0.5, 0.4338], ["N", 0.1667, 0.8333, 0.4338], ["N", 0.0, 0.0, 0.4338], ["N", 0.1667, 0.3333, 0.4338], ["N", 0.3333, 0.6667, 0.4338], ["N", 0.3333, 0.1667, 0.4338], ["N", 0.5, 0.5, 0.4338], ["N", 0.6667, 0.8333, 0.4338], ["N", 0.5, 0.0, 0.4338], ["N", 0.6667, 0.3333, 0.4338], ["N", 0.8333, 0.6667, 0.4338], ["N", 0.8333, 0.1667, 0.4338], ["Ga", 0.0, 0.5, 0.3906], ["Ga", 0.1667, 0.8333, 0.3906], ["Ga", 0.0, 0.0, 0.3906], ["Ga", 0.1667, 0.3333, 0.3906], ["Ga", 0.3333, 0.6667, 0.3906], ["Ga", 0.3333, 0.1667, 0.3906], ["Ga", 0.5, 0.5, 0.3906], ["Ga", 0.6667, 0.8333, 0.3906], ["Ga", 0.5, 0.0, 0.3906], ["Ga", 0.6667, 0.3333, 0.3906], ["Ga", 0.8333, 0.6667, 0.3906], ["Ga", 0.8333, 0.1667, 0.3906], ["N", 0.1667, 0.6667, 0.3764], ["N", 0.3333, 1.0, 0.3764], ["N", 0.1667, 0.1667, 0.3764], ["N", 0.3333, 0.5, 0.3764], ["N", 0.5, 0.8333, 0.3764], ["N", 0.5, 0.3333, 0.3764], ["N", 0.6667, 0.6667, 0.3764], ["N", 0.8333, 1.0, 0.3764], ["N", 0.6667, 0.1667, 0.3764], ["N", 0.8333, 0.5, 0.3764], ["N", 0.0, 0.8333, 0.3764], ["N", 1.0, 0.3333, 0.3764], ["H", 0.3333, 1.0, 0.3539], ["H", 0.1667, 0.1667, 0.3539], ["H", 0.3333, 0.5, 0.3539], ["H", 0.5, 0.8333, 0.3539], ["H", 0.6667, 0.6667, 0.3539], ["H", 0.6667, 0.1667, 0.3539], ["H", 0.8333, 0.5, 0.3539], ["H", 0.0, 0.8333, 0.3539], ["H", 1.0, 0.3333, 0.3539], ["Ga", 0.0038, 0.5007, 0.0008], ["Ga", 0.1658, 0.83, 0.9984], ["Ga", 0.9974, 0.0025, 0.9986], ["Ga", 0.1693, 0.3349, 0.0006], ["Ga", 0.3344, 0.6644, 0.0002], ["Ga", 0.3295, 0.1628, 0.9994], ["Ga", 0.5014, 0.4984, 0.9992], ["Ga", 0.6648, 0.8289, 0.0004], ["Ga", 0.4988, 0.9981, 0.0022], ["Ga", 0.6667, 0.333, 0.9999], ["Ga", 0.8329, 0.6677, 0.9973], ["Ga", 0.8336, 0.1645, 0.0021], ["N", 0.1683, 0.667, 0.0141], ["N", 0.3286, 0.9964, 0.0139], ["N", 0.1647, 0.1655, 0.0143], ["N", 0.3359, 0.4995, 0.0146], ["N", 0.4991, 0.8306, 0.0145], ["N", 0.4985, 0.3291, 0.0135], ["N", 0.6679, 0.6635, 0.0143], ["N", 0.8314, 0.9977, 0.0147], ["N", 0.6665, 0.167, 0.0147], ["N", 0.8349, 0.502, 0.0131], ["N", 0.0, 0.835, 0.012], ["N", 0.0016, 0.3329, 0.0147], ["Ga", 0.1673, 0.6672, 0.0573], ["Ga", 0.3318, 0.9994, 0.0572], ["Ga", 0.1662, 0.1662, 0.0572], ["Ga", 0.3341, 0.5, 0.0575], ["Ga", 0.5001, 0.8325, 0.0576], ["Ga", 0.4996, 0.3328, 0.057], ["Ga", 0.6672, 0.666, 0.0571], ["Ga", 0.8335, 0.9994, 0.0576], ["Ga", 0.6668, 0.1672, 0.0578], ["Ga", 0.8335, 0.5009, 0.0568], ["Ga", 0.9999, 0.8336, 0.0562], ["Ga", 0.0008, 0.3335, 0.0577], ["N", 0.0, 0.5, 0.0716], ["N", 0.1667, 0.8333, 0.0716], ["N", 0.0, 0.0, 0.0716], ["N", 0.1667, 0.3333, 0.0716], ["N", 0.3333, 0.6667, 0.0716], ["N", 0.3333, 0.1667, 0.0716], ["N", 0.5, 0.5, 0.0716], ["N", 0.6667, 0.8333, 0.0716], ["N", 0.5, 0.0, 0.0716], ["N", 0.6667, 0.3333, 0.0716], ["N", 0.8333, 0.6667, 0.0716], ["N", 0.8333, 0.1667, 0.0716], ["Ga", 0.0, 0.5, 0.1148], ["Ga", 0.1667, 0.8333, 0.1148], ["Ga", 0.0, 0.0, 0.1148], ["Ga", 0.1667, 0.3333, 0.1148], ["Ga", 0.3333, 0.6667, 0.1148], ["Ga", 0.3333, 0.1667, 0.1148], ["Ga", 0.5, 0.5, 0.1148], ["Ga", 0.6667, 0.8333, 0.1148], ["Ga", 0.5, 0.0, 0.1148], ["Ga", 0.6667, 0.3333, 0.1148], ["Ga", 0.8333, 0.6667, 0.1148], ["Ga", 0.8333, 0.1667, 0.1148], ["N", 0.1667, 0.6667, 0.129], ["N", 0.3333, 1.0, 0.129], ["N", 0.1667, 0.1667, 0.129], ["N", 0.3333, 0.5, 0.129], ["N", 0.5, 0.8333, 0.129], ["N", 0.5, 0.3333, 0.129], ["N", 0.6667, 0.6667, 0.129], ["N", 0.8333, 1.0, 0.129], ["N", 0.6667, 0.1667, 0.129], ["N", 0.8333, 0.5, 0.129], ["N", 0.0, 0.8333, 0.129], ["N", 1.0, 0.3333, 0.129], ["Ga", 0.1667, 0.6667, 0.1722], ["Ga", 0.3333, 1.0, 0.1722], ["Ga", 0.1667, 0.1667, 0.1722], ["Ga", 0.3333, 0.5, 0.1722], ["Ga", 0.5, 0.8333, 0.1722], ["Ga", 0.5, 0.3333, 0.1722], ["Ga", 0.6667, 0.6667, 0.1722], ["Ga", 0.8333, 1.0, 0.1722], ["Ga", 0.6667, 0.1667, 0.1722], ["Ga", 0.8333, 0.5, 0.1722], ["Ga", 0.0, 0.8333, 0.1722], ["Ga", 1.0, 0.3333, 0.1722], ["N", 0.0, 0.5, 0.1864], ["N", 0.1667, 0.8333, 0.1864], ["N", 0.0, 0.0, 0.1864], ["N", 0.1667, 0.3333, 0.1864], ["N", 0.3333, 0.6667, 0.1864], ["N", 0.3333, 0.1667, 0.1864], ["N", 0.5, 0.5, 0.1864], ["N", 0.6667, 0.8333, 0.1864], ["N", 0.5, 0.0, 0.1864], ["N", 0.6667, 0.3333, 0.1864], ["N", 0.8333, 0.6667, 0.1864], ["N", 0.8333, 0.1667, 0.1864], ["Ga", 0.0, 0.5, 0.2296], ["Ga", 0.1667, 0.8333, 0.2296], ["Ga", 0.0, 0.0, 0.2296], ["Ga", 0.1667, 0.3333, 0.2296], ["Ga", 0.3333, 0.6667, 0.2296], ["Ga", 0.3333, 0.1667, 0.2296], ["Ga", 0.5, 0.5, 0.2296], ["Ga", 0.6667, 0.8333, 0.2296], ["Ga", 0.5, 0.0, 0.2296], ["Ga", 0.6667, 0.3333, 0.2296], ["Ga", 0.8333, 0.6667, 0.2296], ["Ga", 0.8333, 0.1667, 0.2296], ["N", 0.1667, 0.6667, 0.2438], ["N", 0.3333, 1.0, 0.2438], ["N", 0.1667, 0.1667, 0.2438], ["N", 0.3333, 0.5, 0.2438], ["N", 0.5, 0.8333, 0.2438], ["N", 0.5, 0.3333, 0.2438], ["N", 0.6667, 0.6667, 0.2438], ["N", 0.8333, 1.0, 0.2438], ["N", 0.6667, 0.1667, 0.2438], ["N", 0.8333, 0.5, 0.2438], ["N", 0.0, 0.8333, 0.2438], ["N", 1.0, 0.3333, 0.2438], ["H", 0.3333, 1.0, 0.2663], ["H", 0.1667, 0.1667, 0.2663], ["H", 0.3333, 0.5, 0.2663], ["H", 0.5, 0.8333, 0.2663], ["H", 0.6667, 0.6667, 0.2663], ["H", 0.6667, 0.1667, 0.2663], ["H", 0.8333, 0.5, 0.2663], ["H", 0.0, 0.8333, 0.2663], ["H", 1.0, 0.3333, 0.2663], ["O", 0.226, 0.2104, 0.7046], ["N", 0.68, 0.8266, 0.9592], ["O", 0.2718, 0.116, 0.7596], ["N", 0.0269, 0.5063, 0.6626], ["Ti", 0.0023, 0.7424, 0.931], ["O", 0.4952, 0.9875, 0.6604], ["Ti", 0.1979, 0.5833, 0.6952], ["Ti", 0.9895, 0.7416, 0.6946], ["O", 0.7297, 0.2907, 0.8059], ["O", 0.7912, 0.4646, 0.7109], ["O", 0.0631, 0.8742, 0.9023], ["O", 0.5933, 0.7567, 0.7119], ["O", 0.0294, 0.6197, 0.9098], ["O", 0.3445, 0.8261, 0.9082], ["Ti", 0.3051, 0.0252, 0.8353], ["O", 0.3172, 0.9086, 0.7547], ["Ti", 0.8912, 0.3759, 0.6839], ["Ti", 0.2654, 0.7235, 0.7639], ["N", 0.074, 0.9193, 0.717], ["O", 0.1958, 0.5557, 0.7437], ["O", 0.2141, 0.5208, 0.9097], ["O", 0.0903, 0.6673, 0.7078], ["O", 0.9029, 0.2597, 0.7654], ["Ti", 0.764, 0.4687, 0.825], ["Ti", 0.8455, 0.3315, 0.9447], ["O", 0.2149, 0.8195, 0.8494], ["O", 0.5051, 0.6454, 0.9126], ["Ti", 0.6667, 0.681, 0.9314], ["Ti", 0.4872, 0.0643, 0.7412], ["Zn", 0.8439, 0.0636, 0.8438], ["O", 0.7582, 0.9357, 0.7567], ["O", 0.0302, 0.3643, 0.7087], ["O", 0.2511, 0.6866, 0.8037], ["Ti", 0.51, 0.8495, 0.6837], ["O", 0.3473, 0.1884, 0.6586], ["O", 0.6842, 0.339, 0.958], ["Ti", 0.5878, 0.5623, 0.7943], ["N", 0.7393, 0.3781, 0.8613], ["O", 0.031, 0.0507, 0.6613], ["Ti", 0.894, 0.8959, 0.7322], ["Ti", 0.5888, 0.1059, 0.8125], ["O", 0.1913, 0.3394, 0.9593], ["N", 0.9053, 0.2546, 0.8453], ["O", 0.6734, 0.9866, 0.8191], ["O", 0.4794, 0.9933, 0.9624], ["O", 0.1208, 0.4144, 0.7961], ["O", 0.3159, 0.6363, 0.9595], ["O", 0.4276, 0.1107, 0.805], ["Ti", 0.2401, 0.2674, 0.8779], ["O", 0.4613, 0.7437, 0.7669], ["O", 0.833, 0.1714, 0.9606], ["N", 0.481, 0.0257, 0.8527], ["O", 0.734, 0.519, 0.7781], ["Ti", 0.2795, 0.5327, 0.8263], ["N", 0.5132, 0.501, 0.9574], ["Ti", 0.0914, 0.7105, 0.8154], ["O", 0.6571, 0.5052, 0.9118], ["Ti", 0.9679, 0.9548, 0.8874], ["Ti", 0.3508, 0.2835, 0.7407], ["N", 0.1331, 0.9171, 0.8092], ["O", 0.5266, 0.4933, 0.6563], ["O", 0.9962, 0.0392, 0.9577], ["Ti", 0.3701, 0.3743, 0.6801], ["O", 0.227, 0.3933, 0.853], ["O", 0.138, 0.8681, 0.6637], ["O", 0.3754, 0.0645, 0.7064], ["Ti", 0.1529, 0.9302, 0.7668], ["O", 0.3809, 0.6921, 0.8511], ["O", 0.1446, 0.7875, 0.9572], ["N", 0.5101, 0.382, 0.7057], ["O", 0.5782, 0.0278, 0.7743], ["N", 0.0811, 0.1437, 0.8998], ["N", 0.9246, 0.9504, 0.8453], ["N", 0.9785, 0.5099, 0.8293], ["O", 0.657, 0.0149, 0.916], ["O", 0.4126, 0.5338, 0.8061], ["O", 0.9228, 0.0702, 0.7142], ["O", 0.9641, 0.9027, 0.7702], ["Ti", 0.3709, 0.8326, 0.867], ["O", 0.7039, 0.7575, 0.7995], ["Ti", 0.6753, 0.4762, 0.6798], ["Zn", 0.5837, 0.2083, 0.8743], ["O", 0.0893, 0.72, 0.7727], ["Ti", 0.173, 0.1846, 0.9402], ["Ti", 0.6316, 0.875, 0.785], ["O", 0.3062, 0.1576, 0.9586], ["Ti", 0.0274, 0.1884, 0.6829], ["N", 0.8024, 0.8593, 0.9091], ["Ti", 0.9112, 0.3987, 0.8692], ["Ti", 0.4556, 0.6337, 0.7318], ["Ti", 0.0904, 0.3689, 0.7552], ["Ti", 0.9225, 0.8516, 0.813], ["O", 0.5118, 0.1796, 0.9133], ["O", 0.827, 0.7233, 0.7174], ["N", 0.5072, 0.491, 0.7537], ["Ti", 0.1936, 0.6393, 0.9304], ["O", 0.361, 0.7449, 0.7142], ["O", 0.839, 0.6483, 0.6624], ["O", 0.6059, 0.0429, 0.716], ["N", 0.3492, 0.3391, 0.9126], ["O", 0.1864, 0.3349, 0.6597], ["O", 0.6007, 0.4725, 0.8265], ["Zn", 0.7843, 0.108, 0.7383], ["Ti", 0.3641, 0.5051, 0.9332], ["Ti", 0.7917, 0.9795, 0.9376], ["O", 0.5507, 0.2516, 0.749], ["O", 0.0059, 0.4836, 0.9595], ["Ti", 0.9322, 0.3387, 0.8092], ["O", 0.2107, 0.3094, 0.7541], ["N", 0.6908, 0.3319, 0.6613], ["Ti", 0.2132, 0.0356, 0.6888], ["O", 0.2894, 0.1543, 0.856], ["O", 0.3337, 0.5015, 0.7026], ["O", 0.3341, 0.6896, 0.6625], ["O", 0.8724, 0.3201, 0.9072], ["O", 0.8972, 0.6815, 0.824], ["Ti", 0.5341, 0.3643, 0.9317], ["Zn", 0.5213, 0.1662, 0.6761], ["Ti", 0.6553, 0.4421, 0.7428], ["O", 0.8419, 0.682, 0.9553], ["O", 0.6309, 0.8424, 0.6591], ["O", 0.883, 0.2074, 0.663], ["Ti", 0.4965, 0.0069, 0.9247]]}, "structure_after_r2scan": {"lattice_angstrom": [[9.567, 5.524, 0.0], [-9.567, 5.524, 0.0], [0.0, 0.0, 45.24]], "sites_fractional": [["Ga", 0.0032, 0.5029, 0.6211], ["Ga", 0.164, 0.8373, 0.6225], ["Ga", 0.0028, 0.0046, 0.6205], ["Ga", 0.1675, 0.3344, 0.619], ["Ga", 0.332, 0.6684, 0.6214], ["Ga", 0.3349, 0.1702, 0.618], ["Ga", 0.5039, 0.502, 0.6168], ["Ga", 0.6634, 0.8341, 0.6204], ["Ga", 0.4983, 0.9947, 0.6198], ["Ga", 0.6698, 0.3323, 0.6197], ["Ga", 0.8342, 0.6654, 0.6212], ["Ga", 0.837, 0.1701, 0.621], ["N", 0.1671, 0.6726, 0.6072], ["N", 0.3318, 0.9993, 0.6066], ["N", 0.1674, 0.1681, 0.6048], ["N", 0.3346, 0.5033, 0.6062], ["N", 0.4967, 0.8302, 0.6051], ["N", 0.5042, 0.3338, 0.6044], ["N", 0.6714, 0.6715, 0.6062], ["N", 0.8336, 0.0016, 0.6073], ["N", 0.6676, 0.1632, 0.6065], ["N", 0.8359, 0.5009, 0.6059], ["N", 0.9981, 0.8351, 0.6071], ["N", 0.0016, 0.3358, 0.6057], ["Ga", 0.1668, 0.6678, 0.5636], ["Ga", 0.3327, 0.9991, 0.5632], ["Ga", 0.1665, 0.1668, 0.5623], ["Ga", 0.333, 0.5009, 0.5628], ["Ga", 0.4992, 0.8326, 0.5626], ["Ga", 0.5009, 0.3329, 0.562], ["Ga", 0.6685, 0.6683, 0.5628], ["Ga", 0.8334, 0.0005, 0.5635], ["Ga", 0.667, 0.1661, 0.5631], ["Ga", 0.834, 0.5003, 0.563], ["Ga", 0.9998, 0.8334, 0.5635], ["Ga", 0.9999, 0.3338, 0.5628], ["N", 0.0, 0.5, 0.5486], ["N", 0.1667, 0.8333, 0.5486], ["N", 0.0, 0.0, 0.5486], ["N", 0.1667, 0.3333, 0.5486], ["N", 0.3333, 0.6667, 0.5486], ["N", 0.3333, 0.1667, 0.5486], ["N", 0.5, 0.5, 0.5486], ["N", 0.6667, 0.8333, 0.5486], ["N", 0.5, 0.0, 0.5486], ["N", 0.6667, 0.3333, 0.5486], ["N", 0.8333, 0.6667, 0.5486], ["N", 0.8333, 0.1667, 0.5486], ["Ga", 0.0, 0.5, 0.5054], ["Ga", 0.1667, 0.8333, 0.5054], ["Ga", 0.0, 0.0, 0.5054], ["Ga", 0.1667, 0.3333, 0.5054], ["Ga", 0.3333, 0.6667, 0.5054], ["Ga", 0.3333, 0.1667, 0.5054], ["Ga", 0.5, 0.5, 0.5054], ["Ga", 0.6667, 0.8333, 0.5054], ["Ga", 0.5, 0.0, 0.5054], ["Ga", 0.6667, 0.3333, 0.5054], ["Ga", 0.8333, 0.6667, 0.5054], ["Ga", 0.8333, 0.1667, 0.5054], ["N", 0.1667, 0.6667, 0.4912], ["N", 0.3333, 1.0, 0.4912], ["N", 0.1667, 0.1667, 0.4912], ["N", 0.3333, 0.5, 0.4912], ["N", 0.5, 0.8333, 0.4912], ["N", 0.5, 0.3333, 0.4912], ["N", 0.6667, 0.6667, 0.4912], ["N", 0.8333, 1.0, 0.4912], ["N", 0.6667, 0.1667, 0.4912], ["N", 0.8333, 0.5, 0.4912], ["N", 0.0, 0.8333, 0.4912], ["N", 1.0, 0.3333, 0.4912], ["Ga", 0.1667, 0.6667, 0.448], ["Ga", 0.3333, 1.0, 0.448], ["Ga", 0.1667, 0.1667, 0.448], ["Ga", 0.3333, 0.5, 0.448], ["Ga", 0.5, 0.8333, 0.448], ["Ga", 0.5, 0.3333, 0.448], ["Ga", 0.6667, 0.6667, 0.448], ["Ga", 0.8333, 1.0, 0.448], ["Ga", 0.6667, 0.1667, 0.448], ["Ga", 0.8333, 0.5, 0.448], ["Ga", 0.0, 0.8333, 0.448], ["Ga", 1.0, 0.3333, 0.448], ["N", 0.0, 0.5, 0.4338], ["N", 0.1667, 0.8333, 0.4338], ["N", 0.0, 0.0, 0.4338], ["N", 0.1667, 0.3333, 0.4338], ["N", 0.3333, 0.6667, 0.4338], ["N", 0.3333, 0.1667, 0.4338], ["N", 0.5, 0.5, 0.4338], ["N", 0.6667, 0.8333, 0.4338], ["N", 0.5, 0.0, 0.4338], ["N", 0.6667, 0.3333, 0.4338], ["N", 0.8333, 0.6667, 0.4338], ["N", 0.8333, 0.1667, 0.4338], ["Ga", 0.0, 0.5, 0.3906], ["Ga", 0.1667, 0.8333, 0.3906], ["Ga", 0.0, 0.0, 0.3906], ["Ga", 0.1667, 0.3333, 0.3906], ["Ga", 0.3333, 0.6667, 0.3906], ["Ga", 0.3333, 0.1667, 0.3906], ["Ga", 0.5, 0.5, 0.3906], ["Ga", 0.6667, 0.8333, 0.3906], ["Ga", 0.5, 0.0, 0.3906], ["Ga", 0.6667, 0.3333, 0.3906], ["Ga", 0.8333, 0.6667, 0.3906], ["Ga", 0.8333, 0.1667, 0.3906], ["N", 0.1667, 0.6667, 0.3764], ["N", 0.3333, 1.0, 0.3764], ["N", 0.1667, 0.1667, 0.3764], ["N", 0.3333, 0.5, 0.3764], ["N", 0.5, 0.8333, 0.3764], ["N", 0.5, 0.3333, 0.3764], ["N", 0.6667, 0.6667, 0.3764], ["N", 0.8333, 1.0, 0.3764], ["N", 0.6667, 0.1667, 0.3764], ["N", 0.8333, 0.5, 0.3764], ["N", 0.0, 0.8333, 0.3764], ["N", 1.0, 0.3333, 0.3764], ["H", 0.3333, 1.0, 0.3539], ["H", 0.1667, 0.1667, 0.3539], ["H", 0.3333, 0.5, 0.3539], ["H", 0.5, 0.8333, 0.3539], ["H", 0.6667, 0.6667, 0.3539], ["H", 0.6667, 0.1667, 0.3539], ["H", 0.8333, 0.5, 0.3539], ["H", 0.0, 0.8333, 0.3539], ["H", 1.0, 0.3333, 0.3539], ["Ga", 0.0027, 0.5004, 0.0011], ["Ga", 0.1649, 0.8307, 0.9991], ["Ga", 0.9981, 0.0031, 0.9991], ["Ga", 0.1687, 0.335, 0.0006], ["Ga", 0.3335, 0.6645, 0.0003], ["Ga", 0.3302, 0.1644, 0.9994], ["Ga", 0.5002, 0.4984, 0.9991], ["Ga", 0.6648, 0.8295, 0.0001], ["Ga", 0.4983, 0.9983, 0.002], ["Ga", 0.6665, 0.3332, 0.9999], ["Ga", 0.8321, 0.6674, 0.9978], ["Ga", 0.8332, 0.1647, 0.0019], ["N", 0.1676, 0.667, 0.0143], ["N", 0.3289, 0.9977, 0.0139], ["N", 0.1654, 0.1665, 0.0144], ["N", 0.335, 0.4997, 0.0146], ["N", 0.4989, 0.8309, 0.0144], ["N", 0.4991, 0.33, 0.0136], ["N", 0.6671, 0.6638, 0.0142], ["N", 0.8316, 0.9982, 0.0147], ["N", 0.6663, 0.1668, 0.0146], ["N", 0.8345, 0.5018, 0.0134], ["N", 0.9992, 0.835, 0.0126], ["N", 0.0011, 0.3326, 0.0147], ["Ga", 0.1672, 0.6671, 0.0574], ["Ga", 0.332, 0.9997, 0.0572], ["Ga", 0.1664, 0.1665, 0.0572], ["Ga", 0.334, 0.5, 0.0574], ["Ga", 0.5, 0.8326, 0.0574], ["Ga", 0.4997, 0.333, 0.0569], ["Ga", 0.667, 0.666, 0.057], ["Ga", 0.8333, 0.9995, 0.0575], ["Ga", 0.6667, 0.1672, 0.0576], ["Ga", 0.8333, 0.5009, 0.0569], ["Ga", 0.9996, 0.8336, 0.0564], ["Ga", 0.0007, 0.3334, 0.0576], ["N", 0.0, 0.5, 0.0716], ["N", 0.1667, 0.8333, 0.0716], ["N", 0.0, 0.0, 0.0716], ["N", 0.1667, 0.3333, 0.0716], ["N", 0.3333, 0.6667, 0.0716], ["N", 0.3333, 0.1667, 0.0716], ["N", 0.5, 0.5, 0.0716], ["N", 0.6667, 0.8333, 0.0716], ["N", 0.5, 0.0, 0.0716], ["N", 0.6667, 0.3333, 0.0716], ["N", 0.8333, 0.6667, 0.0716], ["N", 0.8333, 0.1667, 0.0716], ["Ga", 0.0, 0.5, 0.1148], ["Ga", 0.1667, 0.8333, 0.1148], ["Ga", 0.0, 0.0, 0.1148], ["Ga", 0.1667, 0.3333, 0.1148], ["Ga", 0.3333, 0.6667, 0.1148], ["Ga", 0.3333, 0.1667, 0.1148], ["Ga", 0.5, 0.5, 0.1148], ["Ga", 0.6667, 0.8333, 0.1148], ["Ga", 0.5, 0.0, 0.1148], ["Ga", 0.6667, 0.3333, 0.1148], ["Ga", 0.8333, 0.6667, 0.1148], ["Ga", 0.8333, 0.1667, 0.1148], ["N", 0.1667, 0.6667, 0.129], ["N", 0.3333, 1.0, 0.129], ["N", 0.1667, 0.1667, 0.129], ["N", 0.3333, 0.5, 0.129], ["N", 0.5, 0.8333, 0.129], ["N", 0.5, 0.3333, 0.129], ["N", 0.6667, 0.6667, 0.129], ["N", 0.8333, 1.0, 0.129], ["N", 0.6667, 0.1667, 0.129], ["N", 0.8333, 0.5, 0.129], ["N", 0.0, 0.8333, 0.129], ["N", 1.0, 0.3333, 0.129], ["Ga", 0.1667, 0.6667, 0.1722], ["Ga", 0.3333, 1.0, 0.1722], ["Ga", 0.1667, 0.1667, 0.1722], ["Ga", 0.3333, 0.5, 0.1722], ["Ga", 0.5, 0.8333, 0.1722], ["Ga", 0.5, 0.3333, 0.1722], ["Ga", 0.6667, 0.6667, 0.1722], ["Ga", 0.8333, 1.0, 0.1722], ["Ga", 0.6667, 0.1667, 0.1722], ["Ga", 0.8333, 0.5, 0.1722], ["Ga", 0.0, 0.8333, 0.1722], ["Ga", 1.0, 0.3333, 0.1722], ["N", 0.0, 0.5, 0.1864], ["N", 0.1667, 0.8333, 0.1864], ["N", 0.0, 0.0, 0.1864], ["N", 0.1667, 0.3333, 0.1864], ["N", 0.3333, 0.6667, 0.1864], ["N", 0.3333, 0.1667, 0.1864], ["N", 0.5, 0.5, 0.1864], ["N", 0.6667, 0.8333, 0.1864], ["N", 0.5, 0.0, 0.1864], ["N", 0.6667, 0.3333, 0.1864], ["N", 0.8333, 0.6667, 0.1864], ["N", 0.8333, 0.1667, 0.1864], ["Ga", 0.0, 0.5, 0.2296], ["Ga", 0.1667, 0.8333, 0.2296], ["Ga", 0.0, 0.0, 0.2296], ["Ga", 0.1667, 0.3333, 0.2296], ["Ga", 0.3333, 0.6667, 0.2296], ["Ga", 0.3333, 0.1667, 0.2296], ["Ga", 0.5, 0.5, 0.2296], ["Ga", 0.6667, 0.8333, 0.2296], ["Ga", 0.5, 0.0, 0.2296], ["Ga", 0.6667, 0.3333, 0.2296], ["Ga", 0.8333, 0.6667, 0.2296], ["Ga", 0.8333, 0.1667, 0.2296], ["N", 0.1667, 0.6667, 0.2438], ["N", 0.3333, 1.0, 0.2438], ["N", 0.1667, 0.1667, 0.2438], ["N", 0.3333, 0.5, 0.2438], ["N", 0.5, 0.8333, 0.2438], ["N", 0.5, 0.3333, 0.2438], ["N", 0.6667, 0.6667, 0.2438], ["N", 0.8333, 1.0, 0.2438], ["N", 0.6667, 0.1667, 0.2438], ["N", 0.8333, 0.5, 0.2438], ["N", 0.0, 0.8333, 0.2438], ["N", 1.0, 0.3333, 0.2438], ["H", 0.3333, 1.0, 0.2663], ["H", 0.1667, 0.1667, 0.2663], ["H", 0.3333, 0.5, 0.2663], ["H", 0.5, 0.8333, 0.2663], ["H", 0.6667, 0.6667, 0.2663], ["H", 0.6667, 0.1667, 0.2663], ["H", 0.8333, 0.5, 0.2663], ["H", 0.0, 0.8333, 0.2663], ["H", 1.0, 0.3333, 0.2663], ["O", 0.2118, 0.2006, 0.7038], ["N", 0.6785, 0.8256, 0.959], ["O", 0.2655, 0.1082, 0.76], ["N", 0.0165, 0.5012, 0.663], ["Ti", 0.9999, 0.7544, 0.932], ["O", 0.4841, 0.9778, 0.6605], ["Ti", 0.1887, 0.5766, 0.6953], ["Ti", 0.9804, 0.7333, 0.6945], ["O", 0.7065, 0.2706, 0.8057], ["O", 0.7758, 0.4536, 0.7116], ["O", 0.0736, 0.8838, 0.902], ["O", 0.5745, 0.7379, 0.7118], ["O", 0.0223, 0.626, 0.9127], ["O", 0.3358, 0.8209, 0.9089], ["Ti", 0.2849, 0.0079, 0.8359], ["O", 0.3005, 0.8948, 0.7548], ["Ti", 0.8794, 0.3658, 0.6833], ["Ti", 0.2441, 0.7078, 0.7633], ["N", 0.0661, 0.9133, 0.7164], ["O", 0.178, 0.5403, 0.7435], ["O", 0.2061, 0.5194, 0.9109], ["O", 0.0786, 0.6588, 0.7088], ["O", 0.8791, 0.2405, 0.7648], ["Ti", 0.7433, 0.4507, 0.8245], ["Ti", 0.8424, 0.3302, 0.9446], ["O", 0.1916, 0.801, 0.8498], ["O", 0.5021, 0.6449, 0.9127], ["Ti", 0.6633, 0.6749, 0.9311], ["Ti", 0.4724, 0.0456, 0.7402], ["Zn", 0.8208, 0.0386, 0.8425], ["O", 0.7454, 0.9209, 0.7564], ["O", 0.0101, 0.3502, 0.709], ["O", 0.2293, 0.669, 0.8034], ["Ti", 0.5001, 0.839, 0.6839], ["O", 0.3407, 0.1827, 0.6587], ["O", 0.6822, 0.3367, 0.9583], ["Ti", 0.5662, 0.5425, 0.7949], ["N", 0.719, 0.3601, 0.8609], ["O", 0.0242, 0.0423, 0.6612], ["Ti", 0.8858, 0.8878, 0.732], ["Ti", 0.5673, 0.0851, 0.812], ["O", 0.1865, 0.3371, 0.9594], ["N", 0.8808, 0.2305, 0.8438], ["O", 0.6497, 0.9618, 0.819], ["O", 0.4767, 0.9886, 0.9623], ["O", 0.0982, 0.3964, 0.7953], ["O", 0.3117, 0.6355, 0.9598], ["O", 0.4067, 0.091, 0.8057], ["Ti", 0.23, 0.2609, 0.8778], ["O", 0.4426, 0.7252, 0.7668], ["O", 0.8311, 0.1695, 0.9604], ["N", 0.4618, 0.0063, 0.8531], ["O", 0.7132, 0.5004, 0.7787], ["Ti", 0.2572, 0.5178, 0.8261], ["N", 0.5067, 0.4985, 0.9575], ["Ti", 0.0725, 0.6939, 0.8156], ["O", 0.6488, 0.5006, 0.9124], ["Ti", 0.9674, 0.9506, 0.887], ["Ti", 0.3247, 0.2705, 0.741], ["N", 0.1154, 0.9017, 0.8096], ["O", 0.5176, 0.4859, 0.657], ["O", 0.9982, 0.037, 0.9583], ["Ti", 0.3601, 0.3648, 0.6801], ["O", 0.2028, 0.3783, 0.8532], ["O", 0.1317, 0.8597, 0.6635], ["O", 0.3652, 0.0568, 0.7064], ["Ti", 0.1402, 0.9195, 0.768], ["O", 0.3552, 0.6728, 0.8519], ["O", 0.1403, 0.7916, 0.9583], ["N", 0.4983, 0.3748, 0.7066], ["O", 0.5576, 0.0061, 0.7742], ["N", 0.0723, 0.1402, 0.9001], ["N", 0.9077, 0.9307, 0.8452], ["N", 0.9576, 0.4886, 0.829], ["O", 0.654, 0.0093, 0.9158], ["O", 0.3938, 0.5205, 0.8072], ["O", 0.9123, 0.0614, 0.7137], ["O", 0.9519, 0.8889, 0.7701], ["Ti", 0.3485, 0.8158, 0.8675], ["O", 0.6865, 0.7395, 0.7991], ["Ti", 0.6668, 0.4697, 0.6806], ["Zn", 0.5602, 0.1918, 0.8735], ["O", 0.0718, 0.7077, 0.7729], ["Ti", 0.1705, 0.1843, 0.9403], ["Ti", 0.6137, 0.8565, 0.7843], ["O", 0.3114, 0.1669, 0.9587], ["Ti", 0.019, 0.1795, 0.6828], ["N", 0.8081, 0.8525, 0.9104], ["Ti", 0.89, 0.3759, 0.8674], ["Ti", 0.4386, 0.616, 0.7322], ["Ti", 0.0656, 0.3524, 0.7546], ["Ti", 0.9014, 0.8319, 0.8127], ["O", 0.5035, 0.1716, 0.9137], ["O", 0.8194, 0.7164, 0.7169], ["N", 0.4814, 0.4655, 0.7554], ["Ti", 0.183, 0.6371, 0.9316], ["O", 0.3454, 0.7326, 0.7146], ["O", 0.829, 0.6396, 0.6624], ["O", 0.5884, 0.0169, 0.7154], ["N", 0.3422, 0.3373, 0.9121], ["O", 0.1772, 0.3291, 0.6597], ["O", 0.5798, 0.4547, 0.8273], ["Zn", 0.7681, 0.0889, 0.7371], ["Ti", 0.3586, 0.5074, 0.9327], ["Ti", 0.7895, 0.9771, 0.9373], ["O", 0.5548, 0.2333, 0.7488], ["O", 0.0026, 0.4804, 0.96], ["Ti", 0.9077, 0.3172, 0.8081], ["O", 0.1773, 0.2825, 0.7538], ["N", 0.6819, 0.3244, 0.662], ["Ti", 0.2015, 0.0254, 0.688], ["O", 0.2744, 0.1393, 0.8573], ["O", 0.3159, 0.4872, 0.7033], ["O", 0.3272, 0.6805, 0.6627], ["O", 0.872, 0.322, 0.907], ["O", 0.8806, 0.6637, 0.8243], ["Ti", 0.5222, 0.3577, 0.9315], ["Zn", 0.5105, 0.1572, 0.6761], ["Ti", 0.6359, 0.4198, 0.7432], ["O", 0.8374, 0.6797, 0.9563], ["O", 0.6256, 0.8369, 0.6597], ["O", 0.8747, 0.2005, 0.6625], ["Ti", 0.4918, 0.9997, 0.9244]]}, "definitions": "The barrier for holes is the channel's valence edge less the insulator's, and that for electrons is the insulator's conduction edge less the channel's. By our own rule, the glass's valence edge passes over one filled level for every 20 anions, which in oxides usually puts it 0.2 to 0.7 eV under the highest, and with nitrogen can put it further. Its conduction edge passes over up to as many empty levels that are spread over fewer than ten atoms.", "run_times": ["r²SCAN and HSE06 on the channel's crystal (4 atoms): 11 s on 16 vCPUs (Intel Xeon).", "melt, quench and vibrations of the glass with PET-MAD, 6 runs (109 atoms): 2,944 to 3,206 s each on 4 vCPUs (AMD EPYC).", "r²SCAN relaxation of the glass in the DFT code, 6 runs (109 atoms): 180 to 364 s each on 16 vCPUs (AMD EPYC).", "levels of the glass in the DFT code, once with HSE06 and twice with dielectric-dependent PBE0, 6 runs (109 atoms): 330 to 1,039 s each on 16 vCPUs (AMD EPYC, Intel Xeon).", "melt and quench of the insulator on the channel with PET-MAD, 10 runs (291 atoms): 1,472 to 1,752 s each on 16 vCPUs (AMD EPYC).", "r²SCAN relaxation of the stack in the DFT code, 10 runs (381 atoms): 394 to 645 s each on 16 vCPUs (AMD EPYC, Intel Xeon)."]}